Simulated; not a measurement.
{"formula": "La2Zr2O5S2", "space_group": "I4/mmm", "property": "large polarons", "method": {"name": "r²SCAN, by Fröhlich's model and Feynman's solution of it, from the band masses, the Born charges and the vibrations at Γ", "program": "dft", "known_error": "In our tests on six simple semiconductors and halides, the electrons' coupling lay within 20% of the value that follows from measurements in five (listed by Devreese, arXiv:cond-mat/0004497) and was half of it in CuCl (whose measured phonon we took from memory), and holes, edges of d or f bands and compounds of Pb, Bi or Po weren't tested."}, "notes": ["Masses are in electron masses, at the polar phonons' energy from each band edge, and α is the Fröhlich coupling. The model leaves out short-range forces, which can trap a carrier whatever its α.", "Here k is in the reciprocal vectors of the cell that is given.", "The remaining notes are on the crystal's structure and ground state.", "The gap in r²SCAN is typically 20 to 30% too narrow, by our tests."], "structure": {"cell": {"a": 4.043, "c": 24.228}, "sites": [["La", "4e", 0, 0, 0.3293], ["Zr", "4e", 0, 0, 0.0806], ["O", "2a", 0, 0, 0], ["O", "8g", 0, 0.5, 0.1031], ["S", "4e", 0, 0, 0.2044]], "relaxed_in": "r²SCAN", "starting_structure": "a calculated one from the Alexandria database"}, "values": {"electron_frohlich_coupling": 2.03, "electron_polaron_binding_meV": 135, "electron_polaron_mass_m_e": 1.2, "hole_frohlich_coupling": 2.42, "hole_polaron_binding_meV": 162, "hole_polaron_mass_m_e": null, "mean_longitudinal_polar_phonon_meV": 64}, "ground_state": {"method": "r²SCAN", "program": "dft", "energy_above_hull_meV_per_atom": 0, "magnetic_order": "none"}, "notes_on_the_results": {"notes": ["ε∞ is 4.98 and ε₀ is 17.0, and 1/ε∞ − 1/ε₀, as a mean over directions, is 0.142. The longitudinal polar modes that screen most lie between 42 and 110 meV.", "Electrons, at the zone-boundary point k = (0, 0, 1): the conductivity mass is 0.70, and α uses ⟨√m⟩² = 0.95. Summed over the polar modes, α is 2.03, and with a mean phonon of 65 meV the length √(ħ/2mω) is 7.9 Å. The polaron is bound by 135 meV, and its mass is 1.2. With the band's anisotropy, the coupling adds to the polaron's mass, to first order, as α = 2.79 would in a round band. By direction and band, the masses run from about 0.46 to 25 or more, so one mass stands for them only roughly.", "Holes, at Γ: the conductivity mass is 0.79, and α uses ⟨√m⟩² = 1.3, over 2 bands. Summed over the polar modes, α is 2.42, and with a mean phonon of 65 meV the length √(ħ/2mω) is 6.6 Å. The polaron is bound by 162 meV, and its mass is 1.6. With the band's anisotropy, the coupling adds to the polaron's mass, to first order, as α = 3.43 would in a round band. The bands' mixing, which is left out, would make the polaron heavier. By direction and band, the masses run from about 0.26 to 100 or more, so one mass stands for them only roughly. The band is no ellipsoid, and by a rough estimate its warping could change the polaron's mass by over a fifth. So the polaron's mass counts as no value.", "Each band within 0.12 eV of an edge is calculated out to 0.4 Å⁻¹ from it, and interpolated smoothly between the calculated directions. The conductivity mass is from the carriers' mean squared speed in those bands, by Boltzmann's weights. Their kT is set to two fifths of the phonons' energy, so that a parabolic band's current would be carried at that energy.", "For the coupling and the range of masses, a band is taken as a parabola in each direction, which understates α and the polaron's mass where it flattens further out. Where it doesn't reach the phonons' energy, the parabola is fitted where it comes nearest to that, and is rough. In the coupling, a split-off band counts by its Boltzmann factor at 300 K, or is left out if it's over 0.04 eV away and flat in some direction. A polaron's mass is the conductivity mass times the factor that Feynman's whole solution gives for the ellipsoid that best fits its band."]}, "run_times": {"this_property": ["r²SCAN DFPT Γ-point phonons, permittivity and Born charges with their ground state (11 atoms, 100 k-points, further k-points of its own for the field's response): 28 s on 16 vCPUs (AMD EPYC).", "r²SCAN single point with band energies, 2 runs (11 atoms, 49 k-points, bands at 49 k-points): 13 to 15 s each on 4 vCPUs (AMD EPYC).", "r²SCAN single point with band energies (11 atoms, 49 k-points, bands at 338 k-points): 47 s on 4 vCPUs (Intel Xeon).", "Together these used 12 vCPU-minutes."]}}